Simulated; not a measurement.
{"formula": "Mg6Cu7", "space_group": "R-3m", "property": "orbital make-up of the electronic states", "method": {"name": "r²SCAN, with Löwdin's projections of the states", "program": "our DFT code", "known_error": "In our tests on 61 crystals, our DFT code and VASP agreed within 0.05 eV on a centre and 1 point on a share nine times in ten, but another choice of orbitals often changes a share by 10 to 60% of itself, and typically moves a centre by 0.1 eV, or by 0.3 for an early metal's d and 0.7 for a metal's p."}, "notes": ["Our DFT code projects the states on free atoms' orbitals, made orthogonal by Löwdin's method, and our own script averages over energy, so counts and shares are approximate.", "A shell's centre is the mean energy of the middle 80% of its filled states, over all its element's atoms, and its marks are the means around their 10% and 90% points. Its count includes its share of the bonds, so a formally empty shell has one too.", "Energies are from the Fermi level, and states are counted down to −12 eV. A shell may have gaps between its marks, so its centre is a mean and needn't be a level. Weight in a distant band can pull a mark far out, and the centre too.", "Densities of states are of both spins, and are converged to about 5%, except beside narrow peaks and in dips. Those at the Fermi level are averaged over about 0.1 eV, so beside a steep edge they take in its tail."], "caution": "Some of these results are doubtful; see the notes after them.", "values": {"filled_shells": {"Cu 3d": {"electrons_per_atom": 9.8, "centre_eV": -3.07, "lower_mark_eV": -4.1, "upper_mark_eV": -2.0}}, "states_at_the_fermi_level_per_eV_per_atom": 0.36, "mean_states_per_eV_per_atom_in_ranges_from_the_fermi_level": {"−1.5 to 0 eV": 0.39, "−0.3 to 0 eV": 0.41, "0 to 0.3 eV": 0.32, "0 to 1.5 eV": 0.26}, "shares_at_the_fermi_level_percent": {"Cu 3d": 13, "the rest": 87}, "states_at_the_fermi_level_per_eV_per_atom_of_its_element": {"Cu 3d": 0.086}}, "structure": {"cell": {"a": 5.005, "c": 27.159}, "sites": [["Mg", "6c", 0, 0, 0.1674], ["Mg", "6c", 0, 0, 0.3455], ["Mg", "6c", 0, 0, 0.4484], ["Cu", "3a", 0, 0, 0], ["Cu", "18h", 0.1662, 0.8338, 0.7418]], "relaxed_in": "r²SCAN", "starting_structure": "a calculated one from the Alexandria database"}, "ground_state": {"method": "r²SCAN", "program": "our DFT code", "energy_above_hull_meV_per_atom": 16, "magnetic_order": "none"}, "notes_on_the_results": {"notes": ["Within 1.5 eV of the Fermi level the density of states, per eV and atom and averaged over about 0.1 eV, is highest (0.43) at the lower end of that range. Within 1.5 eV of the Fermi level it is lowest (0.21) at +0.90 eV.", "The rest of the states lies in shells that aren't named, such as most elements' outer s, or in no orbital, as between the atoms. At the Fermi level it is so large that the named shells are a poor description. Most metals' empty p shells aren't projected on, so their neighbours' counts and shares take in part of that weight."]}, "run_times": {"this_property": ["Our DFT code, r²SCAN single point with density of states (13 atoms, 8×8×8 k-mesh, 15×15×15 k-mesh for the density of states): 37 s on 16 vCPUs (AMD EPYC)."]}}